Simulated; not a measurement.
{"formula": "MgCdSeS", "space_group": "P3m1", "property": "Bader charges", "method": {"name": "r²SCAN+rVV10, with Bader's analysis of the density", "program": "our DFT code", "known_error": "In our tests on over 100 crystals, our DFT code's and VASP's mean charges of an element differed by 0.01 e in the median, and by about 0.3 e at most, in perchlorates, where our DFT code's match a calculation with all the electrons."}, "notes": ["A Bader charge is not an oxidation state: in a salt it's usually smaller, and in an alloy it also counts how the atoms share the space.", "Our own script averages the atoms' charges, and gives any maximum of the density on a bond between two like atoms of a non-metal or metalloid to those atoms.", "The remaining notes are on the crystal's structure and ground state.", "The gap in r²SCAN+rVV10 is typically 20 to 30% too narrow, by our tests."], "values": {"mean_charges_e": {"Mg": 1.66, "Cd": 0.92, "Se": -1.44, "S": -1.13}, "mean_basin_volumes_Å3": {"Mg": 6.6, "Cd": 20.8, "Se": 42.0, "S": 32.5}}, "structure": {"cell": {"a": 4.176, "c": 6.747}, "sites": [["Mg", "1a", 0, 0, 0], ["Cd", "1b", "1/3", "2/3", 0.4843], ["Se", "1b", "1/3", "2/3", 0.876], ["S", "1a", 0, 0, 0.3619]], "relaxed_in": "r²SCAN+rVV10", "starting_structure": "a calculated one from the Open Quantum Materials Database"}, "ground_state": {"method": "r²SCAN+rVV10", "program": "our DFT code", "energy_above_hull_meV_per_atom": 79, "magnetic_order": "none"}, "run_times": {"this_property": ["Our DFT code, r²SCAN+rVV10 single point with Bader charges (4 atoms, 450 k-points): 14 s on 4 vCPUs (AMD EPYC)."]}}